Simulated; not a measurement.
{"formula": "Ge2SeS", "space_group": "P2_1/m", "property": "large polarons", "method": {"name": "r²SCAN+rVV10, by Fröhlich's model and Feynman's solution of it, from the band masses, the Born charges and the vibrations at Γ, with the response to a field in r²SCAN", "program": "dft", "known_error": "In our tests on six simple semiconductors and halides, the electrons' coupling lay within 20% of the value that follows from measurements in five (listed by Devreese, arXiv:cond-mat/0004497) and was half of it in CuCl (whose measured phonon we took from memory), and holes, edges of d or f bands and compounds of Pb, Bi or Po weren't tested."}, "notes": ["Spin–orbit coupling is left out. Where the edge is made of the p, d or f levels of Se, it can change a mass severalfold, and the other values change with the mass.", "Masses are in electron masses, at the polar phonons' energy from each band edge, and α is the Fröhlich coupling. The model leaves out short-range forces, which can trap a carrier whatever its α.", "Here k is in the reciprocal vectors of the cell that is given.", "The remaining notes are on the crystal's structure and ground state.", "The gap in r²SCAN+rVV10 is typically 20 to 30% too narrow, by our tests."], "caution": "Some of these results are doubtful; see the notes after them.", "structure": {"cell": {"a": 4.499, "b": 3.708, "c": 10.725, "beta": 90.54}, "sites": [["Ge", "2e", 0.1103, 0.25, 0.3669], ["Ge", "2e", 0.3631, 0.25, 0.8847], ["Se", "2e", 0.5082, 0.25, 0.6536], ["S", "2e", 0.9856, 0.25, 0.1462]], "relaxed_in": "r²SCAN+rVV10", "starting_structure": "an ordered model of a disordered alloy, made by putting other elements into a structure from the Materials Project or the Crystallography Open Database and relaxing it with the learned potential PET-OMat"}, "values": {"electron_frohlich_coupling": null, "electron_polaron_binding_meV": null, "electron_polaron_mass_m_e": null, "hole_frohlich_coupling": 0.719, "hole_polaron_binding_meV": 22, "hole_polaron_mass_m_e": 1.1, "mean_longitudinal_polar_phonon_meV": 31}, "ground_state": {"method": "r²SCAN+rVV10", "program": "dft", "energy_above_hull_meV_per_atom": 30, "magnetic_order": "none"}, "notes_on_the_results": {"notes": ["ε∞ is 11.80 and ε₀ is 18.9, and 1/ε∞ − 1/ε₀, as a mean over directions, is 0.0315. The longitudinal polar modes that screen most lie between 23 and 38 meV.", "Electrons, at Γ: the conductivity mass is 0.29, and α uses ⟨√m⟩² = 0.48. Summed over the polar modes, α is 0.47, and with a mean phonon of 31 meV the length √(ħ/2mω) is 16.1 Å. The polaron is bound by 14.4 meV, and its mass is 0.33. With the band's anisotropy, the coupling is taken to add to the polaron's mass as α = 0.74 would in a round band. By direction and band, the masses run from about 0.11 to 1.9 or more, so one mass stands for them only roughly. None of these numbers for the electrons counts as a value, since in r²SCAN+rVV10 another valley at a point near k = (0.01, 0.34, 0.18), or a flat stretch of the band, lies within 0.05 eV of their edge, and the model leaves that out.", "Holes, at Γ: the conductivity mass is 0.92, and α uses ⟨√m⟩² = 1.1. Summed over the polar modes, α is 0.72, and with a mean phonon of 31 meV the length √(ħ/2mω) is 10.5 Å. The polaron is bound by 22.3 meV, and its mass is 1.1. With the band's anisotropy, the coupling is taken to add to the polaron's mass as α = 0.90 would in a round band. By direction and band, the masses run from about 0.41 to 2.3 or more, so one mass stands for them only roughly. Another valley at a point near k = (0.46, 0, 0.47), 0.09 eV further from the gap, is left out.", "With so narrow a calculated gap, ε∞ and a light band's mass can be far off, and the polarons' values with them."]}, "run_times": {"this_property": ["r²SCAN+rVV10 finite-difference Γ-point phonons with their ground state (8 atoms, 120 k-points): 41 s on 16 vCPUs (AMD EPYC).", "r²SCAN DFPT permittivity and Born charges with their ground state (8 atoms, 120 k-points, 360-point k-mesh for the density and further k-points of its own for the field's response): 80 s on 16 vCPUs (AMD EPYC).", "r²SCAN+rVV10 single point with band energies (8 atoms, 60 k-points, bands at 105 k-points): 7 s on 16 vCPUs (AMD EPYC).", "r²SCAN+rVV10 single point with band energies, 5 runs (8 atoms, 60 k-points): from 9 s (bands at 21 k-points) to 11 s (bands at 30 k-points) on 4 vCPUs (AMD EPYC), summing to 49 s.", "Together these used 37 vCPU-minutes."]}}